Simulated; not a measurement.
{"material": "TiN(001) on Pd₂Si(0001) (Fe₂P structure)", "family": "metal films on silicides and a germanide", "design": {"metal": "TiN(001)", "substrate": "Pd2Si(0001)"}, "interface": "TiN(001) on Pd₂Si(0001) (Fe₂P structure)", "metal_structure": "rock salt", "model": "A clean film on a clean face, at 0 K. It is strained to a common cell with at least six of its atoms to a layer, and never to a smaller one or a multiple of that, even where the two lattices match, so it usually meets the face at many different sites. The work of adhesion is the work to part them, or twice the metal's surface energy if that is less. The contact angle follows from it by the Young–Dupré equation.", "method": "r²SCAN+rVV10 with PAW at 450 eV, in the DFT code. The learned potential PET-MAD searched for the face's reconstruction and the film's placing, and DFT relaxed the lowest that it found, with the ceramic's lower half held and the film's outer layers rigid. There is no dipole correction. Each material's crystal and surface energy, and an insulator's band edges, were calculated once beforehand, and aren't among this design's timed runs.", "check_against_measurements": {"summary": "No measurement of wetting was found for these crystals, so the values are unchecked. On insulating oxides and halides, the same method's changes were 0.73 J/m² off, against 0.84 for predicting none.", "properties": {}}, "known_limit": "The work to part is the strained film's, while the metal's surface energy is the unstrained one. The contact angle, the cap on the work of adhesion and any interface energy therefore mix the two, and may be biased where the strain changes the film's area by over 5%, as it does in this cell. The size of that bias wasn't calculated.", "warnings": ["The film is perfectly ordered, and none of its elements is let gather at a face. Its contact angle is only formal."], "work_of_adhesion_J_per_m2": 1.89, "work_to_part_J_per_m2": 1.89, "work_to_part_before_sides_relax_J_per_m2": 2.55, "work_to_part_by_PET_MAD_J_per_m2": 1.13, "given_back_as_sides_relax_J_per_m2": {"film": 0.3, "ceramic": 0.36}, "contact_angle_degrees": 87, "metal_surface_energy_J_per_m2": 1.78, "ceramic_surface_energy_mean_of_both_faces_J_per_m2": 1.91, "first_layer_above_highest_ceramic_atom_angstrom": 1.78, "first_layer_to_nearest_ceramic_atom": {"N–Pd": {"least_angstrom": 2.17, "mean_angstrom": 2.65, "film_atoms": 15, "film_atoms_near_the_least": 7, "near_means_within_angstrom": 0.35}, "N–Si": {"least_angstrom": 1.79, "mean_angstrom": 3.24, "film_atoms": 15, "film_atoms_near_the_least": 2, "near_means_within_angstrom": 0.35}, "Ti–Pd": {"least_angstrom": 2.6, "mean_angstrom": 2.78, "film_atoms": 15, "film_atoms_near_the_least": 13, "near_means_within_angstrom": 0.35}, "Ti–Si": {"least_angstrom": 2.55, "mean_angstrom": 3.16, "film_atoms": 15, "film_atoms_near_the_least": 3, "near_means_within_angstrom": 0.35}}, "in_the_top_angstrom_of_a_cell_of_the_bare_face": "1 Si and 3 Pd", "area_angstrom2": 144.6, "film_principal_strains": [0.0593, 0.0193], "angle_as_laid_between_film_shortest_in_plane_bond_and_face_shortest_repeat_degrees": 0.0, "k_mesh": [2, 2, 1], "crystals": ["Pd₂Si is indexed in P-62m, with a = 6.460 Å, c = 3.479 Å, as DFT relaxed it. It started from the Crystallography Open Database's entry 9017376, which PET-MAD relaxed first."], "structure_relaxed_by_PET_MAD": {"cell_angstrom": [[-6.46, 11.189, 0.0], [-12.92, 0.0, 0.0], [0.0, 0.0, 28.343]], "elements": ["Pd", "Pd", "Pd", "Pd", "Pd", "Pd", "Pd", "Pd", "Pd", "Pd", "Pd", "Pd", "Si", "Si", "Si", "Si", "Si", "Si", "Si", "Si", "Pd", "Pd", "Pd", "Pd", "Pd", "Pd", "Pd", "Pd", "Pd", "Pd", "Pd", "Pd", "Si", "Si", "Si", "Si", "Pd", "Pd", "Pd", "Pd", "Pd", "Pd", "Pd", "Pd", "Pd", "Pd", "Pd", "Pd", "Si", "Si", "Si", "Si", "Si", "Si", "Si", "Si", "Pd", "Pd", "Pd", "Pd", "Pd", "Pd", "Pd", "Pd", "Pd", "Pd", "Pd", "Pd", "Si", "Si", "Si", "Si", "Pd", "Pd", "Pd", "Pd", "Pd", "Pd", "Pd", "Pd", "Pd", "Pd", "Pd", "Pd", "Si", "Si", "Si", "Si", "Si", "Si", "Si", "Si", "Pd", "Pd", "Pd", "Pd", "Pd", "Pd", "Pd", "Pd", "Pd", "Pd", "Pd", "Pd", "Si", "Si", "Si", "Si", "Ti", "Ti", "Ti", "Ti", "Ti", "Ti", "Ti", "Ti", "Ti", "Ti", "Ti", "Ti", "Ti", "Ti", "Ti", "N", "N", "N", "N", "N", "N", "N", "N", "N", "N", "N", "N", "N", "N", "N", "Ti", "Ti", "Ti", "Ti", "Ti", "Ti", "Ti", "Ti", "Ti", "Ti", "Ti", "Ti", "Ti", "Ti", "Ti", "N", "N", "N", "N", "N", "N", "N", "N", "N", "N", "N", "N", "N", "N", "N", "Ti", "Ti", "Ti", "Ti", "Ti", "Ti", "Ti", "Ti", "Ti", "Ti", "Ti", "Ti", "Ti", "Ti", "Ti", "N", "N", "N", "N", "N", "N", "N", "N", "N", "N", "N", "N", "N", "N", "N", "Ti", "Ti", "Ti", "Ti", "Ti", "Ti", "Ti", "Ti", "Ti", "Ti", "Ti", "Ti", "Ti", "Ti", "Ti", "N", "N", "N", "N", "N", "N", "N", "N", "N", "N", "N", "N", "N", "N", "N"], "positions_angstrom": [[-1.777, 0.001, 5.5], [-8.237, 0.001, 5.5], [-5.007, 5.595, 5.5], [-11.467, 5.595, 5.5], [-5.573, 1.537, 5.502], [-12.033, 1.537, 5.502], [-8.803, 7.131, 5.502], [-15.264, 7.131, 5.502], [-2.344, 4.056, 5.5], [-8.804, 4.056, 5.5], [-5.574, 9.65, 5.5], [-12.034, 9.65, 5.5], [-6.461, 3.729, 5.772], [-12.921, 3.729, 5.772], [-9.691, 9.323, 5.772], [-16.151, 9.323, 5.772], [-3.232, 1.864, 5.774], [-9.692, 1.864, 5.774], [-6.462, 7.459, 5.774], [-12.923, 7.459, 5.774], [-10.407, 11.187, 7.216], [-16.867, 11.187, 7.216], [-7.177, 5.592, 7.216], [-13.637, 5.592, 7.216], [-4.488, 3.417, 7.216], [-10.949, 3.417, 7.216], [-7.719, 9.012, 7.216], [-14.179, 9.012, 7.216], [-1.259, 2.177, 7.217], [-7.719, 2.177, 7.217], [-4.489, 7.771, 7.217], [-10.95, 7.771, 7.217], [-6.461, 11.189, 7.144], [-12.922, 11.189, 7.144], [-3.231, 5.594, 7.144], [-9.691, 5.594, 7.144], [-1.71, 0.0, 8.963], [-8.17, 0.0, 8.963], [-4.94, 5.595, 8.963], [-11.4, 5.595, 8.963], [-5.605, 1.481, 8.963], [-12.066, 1.481, 8.963], [-8.835, 7.075, 8.963], [-15.296, 7.075, 8.963], [-2.375, 4.114, 8.963], [-8.835, 4.114, 8.963], [-5.605, 9.709, 8.963], [-12.066, 9.709, 8.963], [-6.46, 3.73, 8.963], [-12.92, 3.73, 8.963], [-9.69, 9.324, 8.963], [-16.151, 9.324, 8.963], [-3.23, 1.865, 8.963], [-9.69, 1.865, 8.963], [-6.46, 7.46, 8.963], [-12.92, 7.46, 8.963], [-3.885, 0.001, 10.628], [-10.41, -0.195, 10.848], [-7.148, 5.558, 10.727], [-13.573, 5.786, 10.749], [-4.56, 3.461, 10.665], [-10.853, 3.302, 10.768], [-7.645, 8.896, 10.794], [-14.256, 9.0, 10.711], [-1.197, 2.187, 10.723], [-7.845, 2.16, 10.74], [-4.549, 7.906, 10.789], [-10.873, 7.736, 10.716], [0.032, -0.059, 10.806], [-6.546, -0.022, 10.696], [-3.255, 5.738, 10.7], [-9.608, 5.54, 10.769], [-8.281, 11.15, 12.444], [-14.656, 11.172, 12.555], [-4.946, 5.67, 12.425], [-11.31, 5.555, 12.431], [-5.556, 1.458, 12.284], [-12.05, 1.427, 12.556], [-8.651, 6.897, 12.72], [-15.364, 7.226, 12.555], [-15.288, 4.208, 12.26], [-8.777, 4.033, 12.613], [-18.76, 9.77, 12.875], [-11.959, 9.683, 12.297], [-6.418, 3.705, 12.45], [-12.833, 3.721, 12.399], [-9.62, 9.167, 12.356], [-16.328, 9.378, 12.858], [-3.2, 1.956, 12.314], [-9.681, 1.815, 12.756], [-6.415, 7.505, 12.578], [-12.911, 7.466, 12.517], [-3.754, 0.797, 14.434], [-10.393, 0.04, 14.357], [-6.979, 5.063, 14.463], [-13.583, 5.541, 13.991], [-4.47, 3.491, 13.99], [-11.005, 3.478, 14.174], [-8.334, 9.137, 14.431], [-13.933, 9.01, 14.133], [-1.337, 2.406, 13.996], [-7.364, 2.11, 14.285], [-4.655, 7.671, 14.349], [-10.918, 7.728, 14.008], [-7.561, 11.383, 14.774], [-12.639, 11.137, 13.989], [-3.128, 5.608, 14.17], [-9.514, 5.53, 14.611], [-9.658, 10.29, 16.633], [-5.266, 2.911, 16.598], [-12.55, 11.108, 16.604], [-7.309, 6.797, 16.587], [-8.333, 3.608, 16.564], [-9.045, 0.717, 16.622], [-10.446, 7.439, 16.624], [-11.414, 4.461, 16.626], [-12.028, 1.547, 16.566], [-13.382, 8.081, 16.638], [-14.319, 5.19, 16.618], [-2.248, 2.283, 16.609], [-16.243, 8.93, 16.6], [-4.369, 5.836, 16.543], [-6.276, 9.664, 16.548], [-8.477, 8.493, 16.565], [-4.172, 1.049, 16.6], [-11.455, 9.264, 16.606], [-6.265, 4.829, 16.561], [-7.19, 1.83, 16.545], [-14.466, 10.014, 16.585], [-9.4, 5.565, 16.467], [-10.182, 2.584, 16.566], [-17.434, 10.782, 16.544], [-12.371, 6.285, 16.606], [-13.219, 3.332, 16.607], [-1.063, 0.324, 16.565], [-15.276, 7.081, 16.655], [-3.291, 3.998, 16.619], [-5.424, 7.782, 16.502], [-1.079, 0.32, 18.606], [-3.315, 4.053, 18.674], [-4.154, 1.056, 18.664], [-5.41, 7.792, 18.643], [-6.309, 4.819, 18.633], [-7.164, 1.836, 18.661], [-8.414, 8.548, 18.651], [-9.326, 5.544, 18.607], [-10.189, 2.579, 18.657], [-11.46, 9.272, 18.685], [-12.344, 6.283, 18.687], [-13.194, 3.305, 18.67], [-14.458, 10.027, 18.673], [-15.363, 7.033, 18.667], [-17.479, 10.783, 18.648], [-9.511, 10.394, 18.63], [-5.236, 2.933, 18.618], [-12.544, 11.144, 18.642], [-7.368, 6.676, 18.6], [-8.245, 3.694, 18.601], [-9.086, 0.706, 18.632], [-10.387, 7.403, 18.638], [-11.26, 4.434, 18.638], [-12.098, 1.45, 18.604], [-13.396, 8.157, 18.648], [-14.282, 5.171, 18.647], [-2.202, 2.176, 18.628], [-16.394, 8.912, 18.619], [-4.358, 5.919, 18.614], [-6.471, 9.658, 18.595], [-9.521, 10.398, 20.73], [-5.214, 2.938, 20.73], [-12.536, 11.144, 20.73], [-7.368, 6.668, 20.73], [-8.229, 3.684, 20.73], [-9.09, 0.7, 20.73], [-10.382, 7.414, 20.73], [-11.244, 4.43, 20.73], [-12.105, 1.446, 20.73], [-13.397, 8.16, 20.73], [-14.259, 5.176, 20.73], [-2.2, 2.192, 20.73], [-16.412, 8.906, 20.73], [-4.353, 5.922, 20.73], [-6.506, 9.652, 20.73], [-8.444, 8.533, 20.73], [-4.138, 1.073, 20.73], [-11.459, 9.279, 20.73], [-6.291, 4.803, 20.73], [-7.152, 1.819, 20.73], [-14.474, 10.025, 20.73], [-9.306, 5.549, 20.73], [-10.167, 2.565, 20.73], [-17.489, 10.771, 20.73], [-12.321, 6.295, 20.73], [-13.182, 3.311, 20.73], [-1.123, 0.327, 20.73], [-15.335, 7.041, 20.73], [-3.276, 4.057, 20.73], [-5.43, 7.787, 20.73], [-1.123, 0.327, 22.843], [-3.276, 4.057, 22.843], [-4.138, 1.073, 22.843], [-5.43, 7.787, 22.843], [-6.291, 4.803, 22.843], [-7.152, 1.819, 22.843], [-8.444, 8.533, 22.843], [-9.306, 5.549, 22.843], [-10.167, 2.565, 22.843], [-11.459, 9.279, 22.843], [-12.321, 6.295, 22.843], [-13.182, 3.311, 22.843], [-14.474, 10.025, 22.843], [-15.335, 7.041, 22.843], [-17.489, 10.771, 22.843], [-9.521, 10.398, 22.843], [-5.214, 2.938, 22.843], [-12.536, 11.144, 22.843], [-7.368, 6.668, 22.843], [-8.229, 3.684, 22.843], [-9.09, 0.7, 22.843], [-10.382, 7.414, 22.843], [-11.244, 4.43, 22.843], [-12.105, 1.446, 22.843], [-13.397, 8.16, 22.843], [-14.259, 5.176, 22.843], [-2.2, 2.192, 22.843], [-16.412, 8.906, 22.843], [-4.353, 5.922, 22.843], [-6.506, 9.652, 22.843]]}, "structure_relaxed_by_DFT": {"cell_angstrom": [[-6.46, 11.189, 0.0], [-12.92, 0.0, 0.0], [0.0, 0.0, 28.343]], "elements": ["Pd", "Pd", "Pd", "Pd", "Pd", "Pd", "Pd", "Pd", "Pd", "Pd", "Pd", "Pd", "Si", "Si", "Si", "Si", "Si", "Si", "Si", "Si", "Pd", "Pd", "Pd", "Pd", "Pd", "Pd", "Pd", "Pd", "Pd", "Pd", "Pd", "Pd", "Si", "Si", "Si", "Si", "Pd", "Pd", "Pd", "Pd", "Pd", "Pd", "Pd", "Pd", "Pd", "Pd", "Pd", "Pd", "Si", "Si", "Si", "Si", "Si", "Si", "Si", "Si", "Pd", "Pd", "Pd", "Pd", "Pd", "Pd", "Pd", "Pd", "Pd", "Pd", "Pd", "Pd", "Si", "Si", "Si", "Si", "Pd", "Pd", "Pd", "Pd", "Pd", "Pd", "Pd", "Pd", "Pd", "Pd", "Pd", "Pd", "Si", "Si", "Si", "Si", "Si", "Si", "Si", "Si", "Pd", "Pd", "Pd", "Pd", "Pd", "Pd", "Pd", "Pd", "Pd", "Pd", "Pd", "Pd", "Si", "Si", "Si", "Si", "Ti", "Ti", "Ti", "Ti", "Ti", "Ti", "Ti", "Ti", "Ti", "Ti", "Ti", "Ti", "Ti", "Ti", "Ti", "N", "N", "N", "N", "N", "N", "N", "N", "N", "N", "N", "N", "N", "N", "N", "Ti", "Ti", "Ti", "Ti", "Ti", "Ti", "Ti", "Ti", "Ti", "Ti", "Ti", "Ti", "Ti", "Ti", "Ti", "N", "N", "N", "N", "N", "N", "N", "N", "N", "N", "N", "N", "N", "N", "N", "Ti", "Ti", "Ti", "Ti", "Ti", "Ti", "Ti", "Ti", "Ti", "Ti", "Ti", "Ti", "Ti", "Ti", "Ti", "N", "N", "N", "N", "N", "N", "N", "N", "N", "N", "N", "N", "N", "N", "N", "Ti", "Ti", "Ti", "Ti", "Ti", "Ti", "Ti", "Ti", "Ti", "Ti", "Ti", "Ti", "Ti", "Ti", "Ti", "N", "N", "N", "N", "N", "N", "N", "N", "N", "N", "N", "N", "N", "N", "N"], "positions_angstrom": [[-1.777, 0.001, 5.5], [-8.237, 0.001, 5.5], [-5.007, 5.595, 5.5], [-11.467, 5.595, 5.5], [-5.573, 1.537, 5.502], [-12.033, 1.537, 5.502], [-8.803, 7.131, 5.502], [-15.264, 7.131, 5.502], [-2.344, 4.056, 5.5], [-8.804, 4.056, 5.5], [-5.574, 9.65, 5.5], [-12.034, 9.65, 5.5], [-6.461, 3.729, 5.772], [-12.921, 3.729, 5.772], [-9.691, 9.323, 5.772], [-16.151, 9.323, 5.772], [-3.232, 1.864, 5.774], [-9.692, 1.864, 5.774], [-6.462, 7.459, 5.774], [-12.923, 7.459, 5.774], [-10.407, 11.187, 7.216], [-16.867, 11.187, 7.216], [-7.177, 5.592, 7.216], [-13.637, 5.592, 7.216], [-4.488, 3.417, 7.216], [-10.949, 3.417, 7.216], [-7.719, 9.012, 7.216], [-14.179, 9.012, 7.216], [-1.259, 2.177, 7.217], [-7.719, 2.177, 7.217], [-4.489, 7.771, 7.217], [-10.95, 7.771, 7.217], [-6.461, 11.189, 7.144], [-12.922, 11.189, 7.144], [-3.231, 5.594, 7.144], [-9.691, 5.594, 7.144], [-1.71, 0.0, 8.963], [-8.17, 0.0, 8.963], [-4.94, 5.595, 8.963], [-11.4, 5.595, 8.963], [-5.605, 1.481, 8.963], [-12.066, 1.481, 8.963], [-8.835, 7.075, 8.963], [-15.296, 7.075, 8.963], [-2.375, 4.114, 8.963], [-8.835, 4.114, 8.963], [-5.605, 9.709, 8.963], [-12.066, 9.709, 8.963], [-6.46, 3.73, 8.963], [-12.92, 3.73, 8.963], [-9.69, 9.324, 8.963], [-16.151, 9.324, 8.963], [-3.23, 1.865, 8.963], [-9.69, 1.865, 8.963], [-6.46, 7.46, 8.963], [-12.92, 7.46, 8.963], [-3.891, -0.007, 10.587], [-10.411, -0.107, 10.803], [-7.154, 5.53, 10.686], [-13.536, 5.838, 10.76], [-4.54, 3.468, 10.648], [-10.904, 3.33, 10.751], [-7.669, 8.92, 10.741], [-14.292, 9.025, 10.692], [-1.174, 2.204, 10.718], [-7.834, 2.142, 10.698], [-4.525, 7.895, 10.726], [-10.907, 7.68, 10.722], [0.036, -0.022, 10.788], [-6.559, -0.033, 10.687], [-3.242, 5.73, 10.694], [-9.638, 5.522, 10.768], [-8.294, 11.149, 12.41], [-14.667, 11.206, 12.541], [-4.961, 5.676, 12.384], [-11.261, 5.493, 12.552], [-5.552, 1.439, 12.237], [-12.102, 1.42, 12.602], [-8.635, 6.898, 12.649], [-15.374, 7.226, 12.51], [-15.254, 4.22, 12.232], [-8.764, 4.003, 12.548], [-18.706, 9.757, 12.718], [-11.958, 9.667, 12.244], [-6.418, 3.682, 12.37], [-12.798, 3.706, 12.511], [-9.617, 9.162, 12.292], [-16.293, 9.392, 12.847], [-3.207, 1.967, 12.217], [-9.74, 1.784, 12.577], [-6.409, 7.515, 12.458], [-12.889, 7.44, 12.532], [-3.786, 0.818, 14.352], [-10.456, 0.028, 14.318], [-6.976, 5.023, 14.409], [-13.629, 5.564, 13.959], [-4.478, 3.485, 13.902], [-10.823, 3.351, 14.251], [-8.248, 9.124, 14.363], [-13.942, 9.008, 14.055], [-1.407, 2.396, 13.954], [-7.161, 2.123, 14.314], [-4.689, 7.679, 14.287], [-10.865, 7.777, 13.94], [-7.563, 11.392, 14.677], [-12.644, 11.102, 13.939], [-3.163, 5.604, 14.11], [-9.496, 5.516, 14.511], [-9.709, 10.323, 16.499], [-5.24, 2.988, 16.443], [-12.577, 11.214, 16.486], [-7.293, 6.832, 16.46], [-8.432, 3.623, 16.437], [-9.056, 0.721, 16.463], [-10.416, 7.487, 16.481], [-11.512, 4.524, 16.494], [-12.064, 1.604, 16.415], [-13.349, 8.137, 16.47], [-14.421, 5.219, 16.473], [-2.285, 2.314, 16.481], [-16.252, 8.963, 16.431], [-4.394, 5.889, 16.432], [-6.29, 9.714, 16.426], [-8.512, 8.53, 16.451], [-4.19, 1.09, 16.491], [-11.467, 9.313, 16.499], [-6.284, 4.916, 16.473], [-7.247, 1.865, 16.464], [-14.497, 10.071, 16.48], [-9.425, 5.604, 16.359], [-10.208, 2.627, 16.411], [-17.478, 10.802, 16.434], [-12.411, 6.328, 16.468], [-13.246, 3.372, 16.5], [-1.08, 0.352, 16.458], [-15.305, 7.127, 16.551], [-3.325, 4.034, 16.515], [-5.454, 7.82, 16.387], [-1.077, 0.365, 18.469], [-3.344, 4.115, 18.551], [-4.172, 1.1, 18.541], [-5.412, 7.831, 18.515], [-6.376, 4.838, 18.503], [-7.183, 1.894, 18.538], [-8.416, 8.605, 18.527], [-9.341, 5.592, 18.481], [-10.235, 2.614, 18.523], [-11.512, 9.289, 18.56], [-12.383, 6.33, 18.562], [-13.258, 3.328, 18.544], [-14.474, 10.062, 18.54], [-15.355, 7.096, 18.531], [-17.501, 10.82, 18.519], [-9.548, 10.431, 18.487], [-5.265, 2.976, 18.476], [-12.571, 11.183, 18.526], [-7.387, 6.72, 18.461], [-8.285, 3.732, 18.466], [-9.122, 0.742, 18.481], [-10.418, 7.445, 18.5], [-11.307, 4.472, 18.494], [-12.121, 1.496, 18.466], [-13.417, 8.204, 18.499], [-14.318, 5.213, 18.51], [-2.238, 2.216, 18.495], [-16.412, 8.953, 18.469], [-4.381, 5.971, 18.494], [-6.494, 9.693, 18.466], [-9.55, 10.438, 20.598], [-5.243, 2.978, 20.598], [-12.564, 11.184, 20.598], [-7.396, 6.708, 20.598], [-8.258, 3.724, 20.598], [-9.119, 0.74, 20.598], [-10.411, 7.454, 20.598], [-11.272, 4.47, 20.598], [-12.134, 1.486, 20.598], [-13.426, 8.2, 20.598], [-14.287, 5.216, 20.598], [-2.228, 2.232, 20.598], [-16.441, 8.946, 20.598], [-4.381, 5.962, 20.598], [-6.535, 9.692, 20.598], [-8.473, 8.573, 20.598], [-4.166, 1.113, 20.598], [-11.488, 9.319, 20.598], [-6.32, 4.843, 20.598], [-7.181, 1.859, 20.598], [-14.502, 10.065, 20.598], [-9.334, 5.589, 20.598], [-10.196, 2.605, 20.598], [-17.517, 10.811, 20.598], [-12.349, 6.335, 20.598], [-13.21, 3.351, 20.598], [-1.151, 0.367, 20.598], [-15.364, 7.081, 20.598], [-3.305, 4.097, 20.598], [-5.458, 7.827, 20.598], [-1.151, 0.367, 22.711], [-3.305, 4.097, 22.711], [-4.166, 1.113, 22.711], [-5.458, 7.827, 22.711], [-6.32, 4.843, 22.711], [-7.181, 1.859, 22.711], [-8.473, 8.573, 22.711], [-9.334, 5.589, 22.711], [-10.196, 2.605, 22.711], [-11.488, 9.319, 22.711], [-12.349, 6.335, 22.711], [-13.21, 3.351, 22.711], [-14.502, 10.065, 22.711], [-15.364, 7.081, 22.711], [-17.517, 10.811, 22.711], [-9.55, 10.438, 22.711], [-5.243, 2.978, 22.711], [-12.564, 11.184, 22.711], [-7.396, 6.708, 22.711], [-8.258, 3.724, 22.711], [-9.119, 0.74, 22.711], [-10.411, 7.454, 22.711], [-11.272, 4.47, 22.711], [-12.134, 1.486, 22.711], [-13.426, 8.2, 22.711], [-14.287, 5.216, 22.711], [-2.228, 2.232, 22.711], [-16.441, 8.946, 22.711], [-4.381, 5.962, 22.711], [-6.535, 9.692, 22.711]]}, "notes_on_the_results": {"warnings": ["The ceramic's top, from which the height is taken, is at its highest Si, and 0.51 Å above the bare face's. Of the atoms in its outer 1 Å, 2 of 4 Si have risen by 0.34 to 0.51 Å, 7 of 12 Pd have risen by 0.18 to 0.34 Å, 1 of 4 Si has sunk by 0.23 Å and 4 of 12 Pd have sunk by 0.11 to 0.17 Å. The rest have kept their heights within 0.1 Å."]}, "run_times": ["search of a film's placings with PET-MAD (228 atoms): 264 s on 16 vCPUs (AMD EPYC).", "r²SCAN+rVV10 relaxation of a slab, 5 runs (108 to 228 atoms): 51 to 1,979 s each on 16 vCPUs (AMD EPYC, Intel Xeon)."]}